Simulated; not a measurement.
{"material": "amorphous SiO₂/largely crystalline HfO₂ with an oxide layer of 50% Be and 50% Cs", "family": "dipole layers between amorphous silica and largely crystalline hafnia", "design": {"dopant": "Cs", "codopant": "Be", "share": 50}, "added_cations_1e14_per_cm2": {"Be": 3.63, "Cs": 3.63}, "method": "Learned potentials made this structure. NEP89 quenched the two films, and PET-MAD relaxed them, and then, with every mass set to 25 u, melted the middle of the stack at 5000 K, held it at 3200 K for 4.5 ps, cooled it to 1400 K in 9 ps and then to 100 K, and relaxed it. r²SCAN at 500 eV (PAW, Γ point, dipole correction) then relaxed it for up to 12 steps, towards 0.12 eV/Å. Atoms tagged 0 stayed where the potentials put them, and those tagged 2 moved as one body. The undoped stacks' and crystalline oxides' values were calculated beforehand in the DFT code, with the same PAW files. A threshold shift is the vacuum step of a blank, which is the same stack with a layer of HfO₂, less this stack's.", "check_against_measurements": "This method missed its check: for six elements, differences between mean shifts were 0.32 V off, where 0.25 was allowed and predicting no change gives 0.44. That supports a large change's direction, and not its size. The other quantities are unchecked. No measured shift was compared for Be. No measured shift was compared for Cs.", "limits": "There is no silicon channel, gate metal or fixed charge, and the layer was put at the interface by hand. The potentials have no explicit long-range electrostatics. PET-MAD's energies favour large dipoles more than r²SCAN's do, so it probably exaggerates differences between layers. The slab's free faces can set its gap. The melt's height is fixed by an assumed volume for each oxide, which the added thickness mostly repeats.", "note": "This is one small glass. Its step scatters from glass to glass by 0.6 to 1.2 V, depending on the layer, so only the mean of many is a prediction. A state's shares are as the DFT code divides it among the atoms, and another division would give other shares.", "zero_of_the_shifts": "The blank only adds HfO₂ to HfO₂, which should shift nothing, yet its vacuum step lies 0.26 ± 0.05 V from that of the stack with no layer, for an unknown cause. So the zero of these shifts is unsure by about that much, and those from the blank were mostly more negative than the measured ones.", "threshold_shift_of_all_cells_V": {"mean": -1.373, "standard_error": 0.101, "cells": 124, "mean_from_the_stack_with_no_layer": -1.105}, "r2SCAN": {"vacuum_step_hafnia_less_silica_eV": -0.19, "slab_gap_eV": 3.975, "highest_filled_state_shares": {"Si": 0.0, "O": 0.95, "Hf": 0.04, "Cs": 0.0, "Be": 0.0}, "lowest_empty_state_shares": {"Si": 0.01, "O": 0.46, "Hf": 0.48, "Cs": 0.05, "Be": 0.0}, "threshold_shift_V": -1.589, "largest_force_left_eV_per_angstrom": 0.1, "dopants": {"Be": {"effective_coordination_number": 3.03, "oxygen_bond_angstrom": 1.556, "share_of_its_oxygens_on_Si": 0.38, "share_of_its_oxygens_on_Hf": 0.62}, "Cs": {"effective_coordination_number": 6.36, "oxygen_bond_angstrom": 3.238, "share_of_its_oxygens_on_Si": 0.36, "share_of_its_oxygens_on_Hf": 0.64}}, "Si_O_Si_bridges": 47, "oxygens_on_one_Si": 3, "O_O_bonds": 0}, "structure_from_the_learned_potentials": {"cell_angstrom": [10.5, 10.5, 29.0], "elements": "Si O O Si O O O O O O O O O O Si O O O O Si O Si O Si O O O Si O O Si O Si Si O O O O O Si O O Si Si Si Si Si O O O O O O Si Si O O O Si Si Si Si O O O O O O Si Si O O O O O Hf O O Hf Hf O O O Hf Hf O Hf O Hf O O Hf O O O O O O O O O O Hf Hf O Hf O Hf Hf Hf O O Hf O O O O O O O O Hf O O O O O O Hf O O Hf O Hf Hf O Hf O Hf Hf Hf O O O Cs O O Be O Cs Be Be Cs Cs O Be O O", "tags": "01100000110010110111111101010010011001101110101111100110110000110000011012222112121222122211122222122121112111112111221112112121122211112221212211111111111111", "positions_angstrom": [[5.218, 5.362, 7.971], [1.908, 6.51, 11.545], [8.159, 6.487, 9.738], [4.324, 3.213, 6.082], [1.137, 1.319, 5.898], [6.629, 0.207, 6.1], [0.399, 10.289, 8.052], [4.559, 6.758, 7.412], [2.525, 4.71, 9.75], [3.488, 2.346, 9.809], [2.836, 3.386, 5.44], [2.194, 7.564, 6.628], [0.966, 8.227, 9.838], [7.838, 1.337, 8.217], [2.2, 3.181, 9.273], [0.029, 5.601, 9.854], [4.456, 1.588, 6.21], [8.987, 9.015, 9.672], [5.793, 6.772, 11.786], [9.114, 1.294, 12.059], [5.382, 5.401, 9.559], [4.529, 9.7, 9.375], [3.801, 10.424, 10.605], [6.427, 2.724, 12.18], [0.028, 6.51, 5.479], [9.462, 10.294, 12.456], [10.154, 7.907, 7.633], [0.595, 6.882, 10.679], [5.563, 3.87, 5.206], [4.366, 4.037, 7.504], [1.153, 2.594, 11.794], [4.326, 9.26, 6.259], [7.028, 4.199, 5.908], [9.106, 5.243, 9.092], [9.827, 7.342, 11.604], [3.38, 8.829, 8.624], [7.637, 2.713, 6.116], [5.638, 8.773, 10.117], [4.793, 1.93, 12.156], [1.472, 2.885, 6.176], [4.099, 4.934, 11.843], [7.583, 8.504, 11.778], [5.903, 8.357, 11.669], [0.607, 7.782, 6.309], [2.593, 5.046, 11.342], [0.201, 0.11, 6.43], [8.566, 7.791, 10.654], [6.654, 4.321, 11.685], [10.342, 2.25, 12.638], [7.768, 1.89, 12.708], [2.278, 1.441, 12.017], [1.792, 2.91, 7.768], [9.182, 0.542, 6.119], [5.538, 5.323, 11.167], [7.942, 2.223, 9.593], [9.522, 5.233, 7.529], [6.601, 2.191, 10.488], [0.938, 2.716, 10.195], [10.381, 8.952, 8.865], [7.81, 1.194, 6.616], [5.103, 0.162, 6.652], [3.623, 8.076, 7.198], [8.46, 3.79, 9.37], [9.095, 1.468, 10.453], [5.194, 0.178, 8.26], [0.514, 9.245, 5.595], [6.644, 5.122, 7.203], [0.252, 3.848, 5.703], [9.777, 5.136, 5.942], [3.653, 1.42, 11.128], [1.739, 4.03, 12.29], [8.309, 4.967, 5.22], [8.839, 1.094, 16.807], [5.439, 8.379, 21.97], [5.44, 5.66, 21.785], [1.942, 6.915, 23.367], [1.941, 5.661, 21.785], [6.836, 1.741, 19.233], [8.814, 5.2, 19.604], [5.437, 1.659, 23.358], [7.204, 9.7, 20.158], [3.687, 0.366, 23.723], [1.419, 9.212, 19.251], [7.188, 9.497, 22.256], [0.189, 4.252, 22.273], [1.936, 3.134, 21.976], [5.321, 6.375, 19.772], [7.185, 2.807, 23.793], [8.936, 1.659, 23.361], [8.938, 3.138, 21.98], [8.015, 9.359, 14.423], [4.074, 1.269, 16.4], [9.37, 9.417, 18.298], [7.188, 8.061, 23.789], [1.932, 0.411, 21.772], [8.943, 5.666, 21.791], [8.935, 0.412, 21.772], [1.941, 8.381, 21.969], [3.336, 7.084, 19.859], [0.186, 2.806, 23.794], [5.437, 0.408, 21.771], [5.034, 2.834, 17.16], [3.688, 4.249, 22.265], [4.96, 8.655, 16.854], [0.235, 4.691, 20.17], [5.397, 3.29, 19.041], [3.69, 8.063, 23.788], [2.08, 5.516, 19.695], [8.867, 1.707, 18.681], [2.088, 0.696, 19.394], [7.345, 6.709, 19.996], [3.753, 4.426, 20.063], [5.44, 6.913, 23.368], [5.091, 7.625, 15.15], [3.681, 9.717, 20.072], [4.066, 1.751, 19.606], [7.185, 0.365, 23.728], [3.692, 5.618, 23.74], [1.427, 6.224, 17.993], [5.426, 5.242, 18.214], [3.13, 8.396, 17.542], [3.69, 9.498, 22.252], [7.021, 4.247, 20.171], [5.604, 8.142, 18.8], [7.19, 5.618, 23.746], [7.255, 8.543, 16.922], [8.94, 8.384, 21.978], [9.371, 6.843, 18.484], [7.778, 8.281, 18.858], [5.439, 3.134, 21.974], [0.197, 5.619, 23.748], [1.935, 1.659, 23.36], [8.914, 3.628, 18.313], [5.472, 0.174, 19.606], [8.761, 9.67, 16.2], [0.262, 1.471, 19.368], [0.19, 9.5, 22.254], [0.184, 0.365, 23.729], [8.942, 6.916, 23.374], [0.503, 8.062, 17.858], [7.188, 4.252, 22.27], [3.508, 2.24, 14.754], [3.686, 2.807, 23.789], [0.194, 8.062, 23.787], [3.515, 5.244, 15.75], [5.275, 0.048, 17.636], [5.184, 9.152, 12.808], [4.58, 2.469, 13.736], [5.912, 3.154, 13.739], [0.516, 2.773, 15.766], [3.007, 8.511, 19.161], [8.374, 9.408, 13.016], [1.778, 9.241, 13.568], [7.23, 5.204, 15.508], [4.522, 10.052, 15.293], [5.051, 8.935, 14.323], [0.025, 8.693, 16.047], [2.411, 1.064, 17.455]]}, "structure_after_r2SCAN": {"cell_angstrom": [10.5, 10.5, 29.0], "elements": "Si O O Si O O O O O O O O O O Si O O O O Si O Si O Si O O O Si O O Si O Si Si O O O O O Si O O Si Si Si Si Si O O O O O O Si Si O O O Si Si Si Si O O O O O O Si Si O O O O O Hf O O Hf Hf O O O Hf Hf O Hf O Hf O O Hf O O O O O O O O O O Hf Hf O Hf O Hf Hf Hf O O Hf O O O O O O O O Hf O O O O O O Hf O O Hf O Hf Hf O Hf O Hf Hf Hf O O O Cs O O Be O Cs Be Be Cs Cs O Be O O", "tags": "01100000110010110111111101010010011001101110101111100110110000110000011012222112121222122211122222122121112111112111221112112121122211112221212211111111111111", "positions_angstrom": [[5.218, 5.362, 7.971], [1.876, 6.494, 11.557], [8.156, 6.492, 9.699], [4.324, 3.213, 6.082], [1.137, 1.319, 5.898], [6.629, 0.207, 6.1], [0.399, 10.289, 8.052], [4.559, 6.758, 7.412], [2.519, 4.704, 9.751], [3.451, 2.32, 9.807], [2.836, 3.386, 5.44], [2.194, 7.564, 6.628], [0.959, 8.215, 9.834], [7.838, 1.337, 8.217], [2.175, 3.178, 9.282], [0.015, 5.585, 9.864], [4.456, 1.588, 6.21], [8.98, 9.022, 9.649], [5.955, 6.699, 11.698], [9.103, 1.264, 12.06], [5.384, 5.342, 9.552], [4.533, 9.687, 9.371], [3.768, 10.386, 10.587], [6.376, 2.622, 12.186], [0.028, 6.51, 5.479], [9.482, 10.272, 12.447], [10.154, 7.907, 7.633], [0.575, 6.876, 10.684], [5.563, 3.87, 5.206], [4.366, 4.037, 7.504], [1.117, 2.585, 11.794], [4.326, 9.26, 6.259], [7.028, 4.199, 5.908], [9.097, 5.234, 9.093], [9.801, 7.345, 11.589], [3.38, 8.829, 8.624], [7.637, 2.713, 6.116], [5.63, 8.739, 10.089], [4.764, 1.825, 12.13], [1.472, 2.885, 6.176], [4.088, 4.984, 11.841], [7.579, 8.536, 11.73], [5.918, 8.287, 11.63], [0.607, 7.782, 6.309], [2.579, 5.041, 11.347], [0.201, 0.11, 6.43], [8.554, 7.794, 10.625], [6.597, 4.216, 11.714], [10.302, 2.259, 12.635], [7.727, 1.795, 12.696], [2.22, 1.406, 11.988], [1.792, 2.91, 7.768], [9.182, 0.542, 6.119], [5.546, 5.263, 11.163], [7.93, 2.208, 9.601], [9.522, 5.233, 7.529], [6.578, 2.133, 10.474], [0.904, 2.731, 10.193], [10.381, 8.952, 8.865], [7.81, 1.194, 6.616], [5.103, 0.162, 6.652], [3.623, 8.076, 7.198], [8.439, 3.783, 9.37], [9.088, 1.46, 10.455], [5.194, 0.178, 8.26], [0.514, 9.245, 5.595], [6.644, 5.122, 7.203], [0.252, 3.848, 5.703], [9.777, 5.136, 5.942], [3.598, 1.374, 11.112], [1.753, 4.001, 12.29], [8.309, 4.967, 5.22], [8.894, 0.53, 16.862], [5.466, 7.762, 21.91], [5.467, 5.043, 21.725], [1.97, 6.297, 23.307], [1.968, 5.044, 21.725], [6.846, 1.144, 19.24], [8.847, 4.614, 19.573], [5.464, 1.042, 23.298], [7.25, 9.1, 20.095], [3.714, -0.251, 23.663], [1.464, 8.605, 19.174], [7.215, 8.88, 22.196], [0.216, 3.635, 22.213], [1.964, 2.517, 21.916], [5.351, 5.826, 19.738], [7.213, 2.189, 23.733], [8.963, 1.042, 23.301], [8.966, 2.52, 21.92], [8.106, 9.114, 14.379], [4.09, 0.77, 16.403], [9.416, 8.808, 18.283], [7.215, 7.444, 23.729], [1.96, -0.206, 21.712], [8.97, 5.048, 21.731], [8.963, -0.205, 21.712], [1.968, 7.764, 21.909], [3.355, 6.5, 19.802], [0.214, 2.189, 23.734], [5.464, -0.209, 21.711], [5.108, 2.295, 17.152], [3.716, 3.632, 22.205], [5.003, 8.144, 16.774], [0.266, 4.107, 20.111], [5.432, 2.705, 19.042], [3.718, 7.446, 23.728], [2.115, 4.927, 19.642], [8.893, 1.069, 18.752], [2.135, 0.092, 19.37], [7.372, 6.131, 19.961], [3.766, 3.823, 19.999], [5.467, 6.296, 23.308], [5.129, 7.205, 15.01], [3.709, 9.108, 20.01], [4.091, 1.148, 19.558], [7.213, -0.253, 23.668], [3.719, 5.0, 23.68], [1.446, 5.617, 17.928], [5.485, 4.682, 18.205], [3.194, 7.803, 17.472], [3.717, 8.88, 22.192], [7.062, 3.649, 20.126], [5.643, 7.584, 18.725], [7.217, 5.001, 23.686], [7.301, 7.992, 16.836], [8.967, 7.767, 21.918], [9.379, 6.228, 18.404], [7.804, 7.676, 18.788], [5.466, 2.516, 21.914], [0.224, 5.001, 23.688], [1.963, 1.042, 23.3], [8.953, 2.984, 18.346], [5.509, -0.439, 19.558], [8.81, 9.141, 16.187], [0.308, 0.858, 19.375], [0.218, 8.882, 22.194], [0.211, -0.253, 23.669], [8.969, 6.299, 23.314], [0.521, 7.467, 17.805], [7.216, 3.634, 22.21], [3.542, 1.786, 14.759], [3.714, 2.19, 23.729], [0.221, 7.445, 23.727], [3.542, 4.853, 15.678], [5.319, -0.486, 17.571], [5.114, 8.966, 12.782], [4.587, 2.183, 13.773], [5.853, 2.989, 13.757], [0.512, 2.456, 16.085], [3.034, 7.914, 19.084], [8.425, 9.336, 12.983], [1.771, 9.263, 13.673], [7.288, 4.588, 15.683], [4.446, 9.583, 15.268], [4.998, 8.542, 14.26], [0.053, 8.12, 15.998], [2.416, 0.524, 17.42]]}, "run_times": ["melt and quench of 2 cells with the learned potential PET-MAD, 64 runs (158 atoms): 2,095 to 4,221 s each on 4 vCPUs (AMD EPYC, Intel Xeon).", "r²SCAN relaxation, 125 runs (158 atoms): 93 to 1,151 s each on 16 vCPUs (AMD EPYC, Intel Xeon).", "HSE06 single point, 4 runs (158 atoms): 336 to 896 s each on 16 vCPUs (AMD EPYC, Intel Xeon)."]}